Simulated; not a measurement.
{"formula": "La2Co2Al", "space_group": "Cmmm", "property": "Bader charges", "method": {"name": "r²SCAN, with Bader's analysis of the density", "program": "our DFT code", "known_error": "In our tests on over 100 crystals, our DFT code's and VASP's mean charges of an element differed by 0.01 e in the median, and by about 0.3 e at most, in perchlorates, where our DFT code's match a calculation with all the electrons."}, "notes": ["A Bader charge is not an oxidation state: in a salt it's usually smaller, and in an alloy it also counts how the atoms share the space.", "Our own script averages the atoms' charges, and gives any maximum of the density on a bond between two like atoms of a non-metal or metalloid to those atoms.", "Electrons between the atoms, as in an electride, count as an atom's unless the density has a maximum there.", "The remaining notes are on the crystal's structure and ground state.", "r²SCAN puts the magnetic metals Cr, Fe and Co too low in energy beside many of their compounds, so one that has been made can seem unstable, most of all where that element is among its competing phases.", "r²SCAN can give a metal moments that are too large, or that the real one lacks, and can choose the wrong order."], "values": {"mean_charges_e": {"La": 1.22, "Co": -0.86, "Al": -0.72}, "mean_basin_volumes_Å3": {"La": 23.4, "Co": 19.2, "Al": 27.2}}, "structure": {"cell": {"a": 3.917, "b": 13.537, "c": 4.244}, "sites": [["La", "4i", 0, 0.1275, 0], ["Co", "4j", 0, 0.2918, 0.5], ["Al", "2c", 0.5, 0, 0.5]], "relaxed_in": "r²SCAN", "starting_structure": "a guess, made by putting other elements into a known structure and scaling its cell"}, "ground_state": {"method": "r²SCAN", "program": "our DFT code", "energy_above_hull_meV_per_atom": 119, "magnetic_order": "antiferromagnetic"}, "run_times": {"this_property": ["Our DFT code, r²SCAN single point with Bader charges (10 atoms, 432 k-points, spin-polarised): 32 s on 16 vCPUs (Intel Xeon)."]}}